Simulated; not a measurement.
{"formula": "Ca4Au5Ga3", "space_group": "Cm", "property": "relaxed structure and formation energy", "method": {"name": "r²SCAN", "program": "our DFT code", "known_error": "On alloys and other crystals with few anions or none in our tests, it missed measured formation enthalpies by 0.05 eV per atom and volumes by 1.5% on average. Its competing phases and elements may have used any of our builds. Put on one zero, their energies agreed within 0.13 meV per atom in nine of ten, but about one magnetic run in fifty ended in another state."}, "notes": ["A learned potential took the relaxation's first steps, and DFT finished it. No distortion of lower symmetry was looked for, except any that an order of spins or orbitals brings, so the crystal may be unstable against one.", "The values with spin–orbit coupling rest on a further run, with no atom moved. All the others leave it out. In our tests on six compounds, our DFT code and VASP differed by 0.01 eV per atom on average in the coupling's effect on the formation energy.", "The hull is built from a list of measured and predicted phases of these elements, in the same method. Most of those were relaxed by a learned potential and then loosely by DFT, which in a few left the potential's cell as it was.", "In our tests the cohesive energies of 22 transition metals missed by 0.4 eV per atom on average, and a compound carries its elements' errors in proportion.", "The states at the Fermi level are averaged over about 0.1 eV.", "A label such as Ca1 counts that element's sites, in the structure's order.", "The formation energy is relative to fcc Ca, fcc Au and α-Ga.", "Our list of phases has no other structure of this formula, so none was compared."], "values": {"formation_energy_eV_per_atom": -0.771, "energy_above_hull_meV_per_atom": 1, "cohesive_energy_eV_per_atom": 3.6, "band_gap_eV": 0.0, "states_at_fermi_level_per_eV_per_atom": 0.41, "unenhanced_sommerfeld_coefficient_mJ_per_K2_per_mol_of_atoms": 0.96, "density_g_per_cm3": 8.66, "volume_Å3_per_atom": 21.63, "magnetic_order": "none", "formation_energy_with_spin_orbit_eV_per_atom": -0.785, "band_gap_with_spin_orbit_eV": 0.0, "states_at_fermi_level_with_spin_orbit_per_eV_per_atom": 0.4, "dimensions_of_bonding": 3, "is_polar": true, "nearest_neighbours_Å": {"Au–Ga": 2.57, "Ca–Au": 3.05, "Ca–Ga": 3.12}, "neighbours": {"Ca1": "8 Au at 3.08 to 3.56 Å, 4 Ga (2 at 3.14, 1 at 3.19 and 1 at 3.20 Å) and 1 Ca at 3.61 Å", "Ca2": "9 Au at 3.11 to 3.37 Å, 3 Ga (1 at 3.28 and 2 at 3.44 Å) and 2 Ca at 3.61 and 3.76 Å", "Ca3": "5 Ga (4 at 3.14 and 1 at 3.21 Å), 7 Au at 3.15 to 3.39 Å and 2 Ca at 3.76 and 3.77 Å", "Ca4": "6 Au at 3.05 to 3.22 Å, 6 Ga at 3.12 to 3.37 Å and 2 Ca at 3.77 and 3.78 Å", "Au1 and Au2": "3 Ga at 2.61 to 2.64 Å, 6 Ca at 3.08 to 3.39 Å and 1 Au at 3.25 Å", "Au3 and Au5": "1 Ga at 2.57 to 2.71 Å, 3 Au at 2.79 to 3.04 Å and 6 Ca at 3.08 to 3.56 Å", "Au4": "2 Ga at 2.57 Å, 2 Au at 2.81 and 3.04 Å and 6 Ca at 3.05 to 3.29 Å", "Ga1": "4 Au (2 at 2.57, 1 at 2.63 and 1 at 2.71 Å) and 6 Ca at 3.14 to 3.36 Å", "Ga2": "3 Au (1 at 2.57 and 2 at 2.61 Å), 1 Ga at 2.74 Å and 6 Ca at 3.12 to 3.44 Å", "Ga3": "3 Au (2 at 2.63 and 1 at 2.64 Å), 1 Ga at 2.74 Å and 6 Ca at 3.14 to 3.37 Å"}, "lowest_mixture_of_other_formulas": [{"formula": "Ca5Au6Ga4", "space_group": "Cm", "share_of_atoms": 0.833, "formation_energy_eV_per_atom": -0.773, "structure_is_by_analogy": true}, {"formula": "Ca2Au3Ga", "space_group": "Cm", "share_of_atoms": 0.167, "formation_energy_eV_per_atom": -0.767, "structure_is_by_analogy": true}], "energy_above_that_mixture_meV_per_atom": 1}, "structure": {"cell": {"a": 10.727, "b": 4.539, "c": 10.683, "beta": 93.69}, "sites": [["Ca", "2a", 0, 0, 0], ["Ca", "2a", 0.1918, 0, 0.2902], ["Ca", "2a", 0.4894, 0, 0.4969], ["Ca", "2a", 0.7017, 0, 0.7919], ["Au", "2a", 0.1902, 0, 0.5815], ["Au", "2a", 0.4149, 0, 0.8], ["Au", "2a", 0.4847, 0, 0.1933], ["Au", "2a", 0.7131, 0, 0.0781], ["Au", "2a", 0.8944, 0, 0.3093], ["Ga", "2a", 0.298, 0, 0.0093], ["Ga", "2a", 0.7891, 0, 0.5185], ["Ga", "2a", 0.9819, 0, 0.6998]], "relaxed_in": "r²SCAN", "before_relaxation": {"source": "a guess, made by putting other elements into another crystal's structure, and relaxing or resizing it with learned potentials", "space_group": "Cm", "cell": {"a": 10.692, "b": 4.55, "c": 10.7, "beta": 93.76}, "sites": [["Ca", "2a", 0, 0, 0], ["Ca", "2a", 0.1936, 0, 0.2891], ["Ca", "2a", 0.4905, 0, 0.4962], ["Ca", "2a", 0.7031, 0, 0.7905], ["Au", "2a", 0.1929, 0, 0.5793], ["Au", "2a", 0.4168, 0, 0.8001], ["Au", "2a", 0.4854, 0, 0.1927], ["Au", "2a", 0.7142, 0, 0.0768], ["Au", "2a", 0.8925, 0, 0.3083], ["Ga", "2a", 0.2998, 0, 0.0074], ["Ga", "2a", 0.7934, 0, 0.5208], ["Ga", "2a", 0.9827, 0, 0.6968]]}}, "notes_on_the_results": {"notes": ["The relaxed crystal is itself among the listed phases, one built by analogy with a form of Ca₄Au₅Ge₃.", "No lower state came from starting with parallel spins."]}, "run_times": {"relaxation_and_ground_state": ["The learned potential PET-MAD, first guess at the structure, which DFT may not use (12 atoms): 10 s on 4 vCPUs (AMD EPYC).", "Our DFT code, r²SCAN single point, 2 runs (12 atoms): 24 s (128 k-points, light settings) and 39 s (50 k-points, spin-polarised) on 4 vCPUs (AMD EPYC).", "Our DFT code, r²SCAN single point, 3 runs (12 atoms): from 13 s (128 k-points, spin-polarised, light settings) to 18 s (384 k-points) on 16 vCPUs (AMD EPYC), summing to 46 s.", "Our DFT code, r²SCAN relaxation (12 atoms, 160 k-points, 5 steps): 22 s on 16 vCPUs (AMD EPYC).", "Our DFT code, r²SCAN single point with band energies (12 atoms, 180 k-points, bands at 252 k-points): 42 s on 16 vCPUs (AMD EPYC).", "Our DFT code, r²SCAN single point with density of states (12 atoms, 98 k-points, 784-point k-mesh for the density of states): 22 s on 16 vCPUs (AMD EPYC).", "Our DFT code, r²SCAN+SOC single point with density of states (12 atoms, 98 k-points, 784-point k-mesh for the density of states): 97 s on 16 vCPUs (AMD EPYC).", "Together these used 66 vCPU-minutes."]}}